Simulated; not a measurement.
{"formula": "Cu10Te4S13", "space_group": "Cm", "property": "point defect", "of": {"defect": "interstitial H"}, "method": {"name": "DD-RSH-CAM supercell at one k-point, with the atoms held where r²SCAN left them after a search in PBEsol, and corrected for its size", "program": "VASP 6.6.1, with our DFT code for the band gap and the permittivities, and pydefect 0.10.1 for the correction"}, "notes": ["Charges from +1 to −1 were calculated, in a supercell of 54 atoms whose images lie 10.1 Å apart. There, at one mean-value k-point, away from Γ, VASP relaxed twelve defect structures with PBEsol, and then, with r²SCAN, the best at each charge that the defect held. A relaxation stops, often at its first step in the second functional, once it is predicted to gain under 4 meV more in the first or 8 meV in the second, and that gain is counted. One that runs out of steps may have up to 50 meV left. The size correction (after Kumagai and Oba) uses a static permittivity of 12.5 to 13.7 by axis.", "VASP then ran DD-RSH-CAM on four of the defect's structures and on the perfect cell, with the atoms held. Those are the states that were stable in r²SCAN or might become so, and the hybrid hasn't tested any other charge. The valence-band top is the perfect cell's highest level, moved by r²SCAN's step from its k-point to the true top, and the gap of 1.5 eV is DD-RSH-CAM's by our DFT code. These values leave out spin–orbit coupling, which narrows the ground state's gap by 0.02 eV. DD-RSH-CAM's share of exact exchange falls from 100% at short range to 8% at long range, which is the inverse of the crystal's electronic permittivity, and is half way between at 0.4 Å. In our tests DD-RSH-CAM gives Cu₂O its measured gap, but makes those of CuCl, CuBr and CuI 0.5 to 0.8 eV too wide.", "Only its likeliest places were calculated, so a lower one may have been missed. Only the nearest neighbours are listed, so longer bonds may be left out.", "The remaining notes are on the crystal's structure and ground state.", "r²SCAN puts Cu's and Ag's filled d levels too high, so such a compound's gap is typically 0.6 to 1.1 eV too narrow, and can close."], "caution": "Some of these results are doubtful; see the notes after them.", "structure": {"cell": {"a": 10.142, "b": 14.619, "c": 8.914, "beta": 124.49}, "sites": [["Cu", "2a", 0, 0, 0], ["Cu", "2a", 0.4311, 0, 0.9897], ["Cu", "4b", 0.0952, 0.3742, 0.7456], ["Cu", "4b", 0.2147, 0.2545, 0.4976], ["Cu", "4b", 0.3305, 0.1098, 0.2265], ["Cu", "4b", 0.3356, 0.3747, 0.2451], ["Te", "2a", 0.2112, 0, 0.5283], ["Te", "2a", 0.6991, 0, 0.4696], ["Te", "4b", 0.4698, 0.2646, 0.9831], ["S", "2a", 0.2286, 0, 0.02], ["S", "2a", 0.7419, 0, 0.7711], ["S", "2a", 0.9631, 0, 0.2229], ["S", "4b", 0.0781, 0.3867, 0.9921], ["S", "4b", 0.1995, 0.2363, 0.7438], ["S", "4b", 0.3419, 0.1263, 0.4807], ["S", "4b", 0.3693, 0.3747, 0.5203], ["S", "4b", 0.453, 0.2401, 0.2453]], "relaxed_in": "r²SCAN", "starting_structure": "a calculated one from the Open Quantum Materials Database"}, "values": {"host_band_gap_eV": 1.48, "stable_charges": [1, -1], "further_charges_may_be_stable": true, "transition_levels": [{"charges": "+1/-1", "above_valence_band_eV": 1.07, "below_conduction_band_eV": 0.41}]}, "ground_state": {"method": "r²SCAN", "program": "our DFT code", "energy_above_hull_meV_per_atom": 19, "magnetic_order": "none"}, "notes_on_the_results": {"notes": ["As the Fermi level rises through the gap, the defect's charge goes from +1 to −1. (+1/−1) lies 1.07 eV above the valence-band top and 0.41 eV below the conduction-band bottom. It takes more than one electron at once, but there the charge 0 lies 0.01 eV higher, so near that a negative U isn't shown.", "Counting from the valence-band top, the study from r²SCAN's energies, in HSE06's gap of 1.2 eV, has (+1/0) at 0.87 eV; (0/−1) at 1.03 eV. That puts (+1/0) 0.38 eV and (0/−1) 0.22 eV below HSE06's conduction-band bottom.", "At a charge of +1, it has 1 S at 1.36 Å. At a charge of −1, it has 1 S at 1.34 Å.", "At a charge of −1, DD-RSH-CAM leaves a force of 0.8 eV/Å, net of any in the perfect cell, on an atom, so that state might gain up to some tenths of an eV by relaxing.", "In r²SCAN the lowest state at a charge of −1 came from the proton's own structure, and lies 0.22 eV below the best from the other starting structures. From +1 to that state the H stays bonded to S, and one Te–S bond lengthens from 2.63 to 3.38 Å."], "on_the_method": {"known_error": "This sort of defect wasn't checked systematically, but donors' levels deeper than 0.1 eV were 0.4 eV from measured ones on average, and anion vacancies' 0.2 eV."}}, "run_times": {"this_property": ["Our DFT code, r²SCAN DFPT permittivity and Born charges with their ground state (27 atoms, 45 k-points, 135-point k-mesh for the density and further k-points of its own for the field's response): 7.8 min on 16 vCPUs (AMD EPYC).", "Our DFT code, RPA@r²SCAN dielectric matrix at one q-point with its ground state (27 atoms, 1 k-point, 2,272 empty bands, 100 eV screening cutoff): 2.4 min on 16 vCPUs (Intel Xeon).", "Our DFT code, DD-RSH-CAM single point (27 atoms, 3×3×3 k-mesh): 7.6 min on 32 vCPUs (Intel Xeon).", "Our DFT code, DD-RSH-CAM's screened stand-in single point with band energies (27 atoms, 3×3×3 k-mesh, bands at 5 k-points): 7.3 min on 32 vCPUs (Intel Xeon).", "Our DFT code, HSE06 single point with band energies (27 atoms, 3×3×3 k-mesh, bands at 5 k-points): 6.3 min on 32 vCPUs (AMD EPYC).", "Our DFT code, r²SCAN single point with band energies (27 atoms, 32 k-points, bands at 4 k-points): 13 s on 16 vCPUs (AMD EPYC).", "Our DFT code, r²SCAN DFPT Γ-point phonons, permittivity and Born charges with their ground state (27 atoms, 45 k-points, 135-point k-mesh for the density and further k-points of its own for the field's response): 14 min on 16 vCPUs (AMD EPYC).", "pydefect, finite-size charge corrections, 16 runs: 2 to 3 s each on 4 vCPUs (AMD EPYC), summing to 37 s.", "Its runs, timed or not, include those on the perfect crystal, and the semilocal search for the defect's structures."]}}